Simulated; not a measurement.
{"formula": "BaIrP", "space_group": "P2_13", "property": "electron–phonon coupling and superconductivity", "method": {"name": "Harmonic phonons and their coupling to the electrons by linear response in PBEsol, with spin–orbit coupling, and then the isotropic Eliashberg equations, with an assumed μ* of 0.13, the conventional value (arXiv:cond-mat/9604124), which we take at the phonons' root mean square energy", "program": "dft", "known_error": "In our tests on 11 heavy superconductors it gave 0.4 to 3.4 times the measured transition temperatures, and typically 0.8 times."}, "notes": ["The mesh of phonons stands for a supercell 11 Å wide. The electrons' smearing of 0.4 eV, with which the phonons were calculated, can hide a weak charge-density wave. For the sums over the Fermi surface, the phonons and their coupling were interpolated onto a much denser mesh.", "A transition temperature of zero means that none was found down to 0.1 K.", "Our own script gets the gap at 0 K, which is Δ and not 2Δ, from the isotropic transition by Mitrović's fit, the coherence length from that gap, and the penetration depth from λ and the plasma energy, as means over directions for a crystal without defects.", "It's in PBEsol since we don't run r²SCAN's linear response with spin–orbit coupling.", "The remaining notes are on the crystal's structure and ground state.", "A real form can lie above another if it is made at high pressure or temperature. DFT can also misrank two forms, as r²SCAN puts rutile above anatase, and hcp Co above bcc."], "caution": "Some of these results are doubtful; see the notes after them.", "values": {"electron_phonon_coupling_lambda": 0.37, "lambda_by_the_element_that_moves": {"Ba": 0.11, "Ir": 0.12, "P": 0.15}, "three_lowest_branches_share_of_lambda_percent": 15, "most_strongly_coupled_share_of_the_zone_that_gives_half_of_lambda_percent": 38, "superconducting_temperature_K": 0.14, "superconducting_temperature_at_other_mu_star_K": {"0.10": 0.39, "0.16": 0}, "superconducting_temperature_anisotropic_K": 0.15, "superconducting_temperature_by_mcmillans_formula_K": 0.17, "superconducting_temperature_by_allen_and_dynes_formula_K": 0.18, "superconducting_gap_meV": 0.021, "london_penetration_depth_nm": 110, "coherence_length_nm": 2400, "sommerfeld_coefficient_with_phonon_enhancement_mJ_per_K2_per_mol_of_formula_units": 3.5, "states_of_both_spins_at_fermi_level_per_eV_per_atom": 0.36, "plasma_energy_eV": 2.1, "root_mean_square_fermi_speed_1e6_m_per_s": 0.33, "coupling_weighted_logarithmic_mean_phonon_energy_meV": 16, "coupling_weighted_root_mean_square_phonon_energy_meV": 24, "lambda_times_mean_square_phonon_energy_meV2": 210, "phonon_energy_below_which_half_of_lambda_lies_meV": 15, "highest_phonon_energy_meV": 48}, "structure": {"cell": {"a": 6.501}, "sites": [["Ba", "4a", 0.1203, 0.1203, 0.1203], ["Ir", "4a", 0.8475, 0.8475, 0.8475], ["P", "4a", 0.4029, 0.4029, 0.4029]], "relaxed_in": "r²SCAN", "starting_structure": "a calculated one from the Materials Project"}, "ground_state": {"method": "r²SCAN", "program": "dft", "energy_above_hull_meV_per_atom": 19, "magnetic_order": "none"}, "notes_on_the_results": {"notes": ["The values aren't for the structure given, but for the one to which it relaxes again in PBEsol without spin–orbit coupling, where its volume is 2.7% smaller.", "The density of states is averaged over much less than 0.1 eV, and a mean over that range differs from it.", "The anisotropic transition temperature is from equations that let the gap vary over the Fermi surface, and follow the density of states away from the Fermi level. At a quarter of that temperature, the middle 90% of the states at the Fermi level have gaps of 0.020 to 0.024 meV, a spread of 17% of their mean. With a transition under 1 K, that spread is unsure, and isn't among the values.", "With an eighth of the points on the mesh for the Fermi surface, λ comes out 1% lower, and the transition within 0.1 K. The density of states on the mesh for the Fermi surface is 4% below the converged one, so λ is probably about as much too low. The figure that is given for the states at the Fermi level is the converged one, and not the mesh's. The phonons' own mesh wasn't refined. At q = (0.5, 0, 0) and q = (0.5, 0.5, 0.5) in the reciprocal axes of the cell that is given, where a distortion would double the primitive cell, the phonons are merely interpolated, so an instability there could be missed.", "The remaining notes are on the crystal's structure and ground state.", "The crystal lies 19 meV per atom above another structure of this formula, one built by analogy with a form of BaPdP, in space group Cmce."]}, "run_times": {"this_property": ["PBEsol single point, 2 runs (12 atoms): 4 s (32 k-points) and 14 s (432 k-points) on 4 vCPUs (AMD EPYC).", "PBEsol relaxation (12 atoms, 128 k-points, 5 steps): 15 s on 4 vCPUs (AMD EPYC).", "PBEsol+SOC DFPT electron–phonon coupling with its ground state, Boltzmann resistivity and Eliashberg equations (12 atoms, 108 k-points, 4-point q-mesh, 2,048-point fine k- and q-mesh): 91 min on 60 vCPUs (AMD EPYC).", "Together these used 91 vCPU-hours."]}}